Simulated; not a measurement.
{"formula": "PdTi4S8", "space_group": "C2/m", "property": "electric field gradients and quadrupole couplings", "method": {"name": "r²SCAN", "program": "dft", "known_error": "In our tests on 74 crystals, 83 quadrupole couplings of various elements lay typically 10% from the measured ones, and within 25% four times in five, though small ones can be far off."}, "notes": ["The gradients are for atoms at rest. Vzz is the tensor's principal value of largest size. A coupling is the size of eQVzz/h, for the isotope's tabulated quadrupole moment Q (Stone, IAEA, INDC(NDS)-0833, 2021). A site's number counts its element's sites in the structure's order."], "caution": "Some of these results are doubtful; see the notes after them.", "structure": {"cell": {"a": 11.853, "b": 6.877, "c": 8.294, "beta": 134.64}, "sites": [["Pd", "2a", 0, 0, 0], ["Ti", "4h", 0, 0.2556, 0.5], ["Ti", "4i", 0.2576, 0, 0.5141], ["S", "4i", 0.0318, 0, 0.7334], ["S", "4i", 0.4628, 0, 0.2572], ["S", "8j", 0.215, 0.2494, 0.2591]], "relaxed_in": "r²SCAN", "starting_structure": "a calculated one, made by putting other elements into a structure from the Materials Project or the Crystallography Open Database and relaxing it with the learned potential PET-OMat"}, "values": {"sites": {"Pd": {"Vzz_1e21_V_per_m2": null}, "Ti1": {"Vzz_1e21_V_per_m2": -1.36, "asymmetry": 0.88, "Vzz_axis": "at 49° to its shortest bond (to S)", "isotope": "49Ti", "quadrupole_coupling_size_MHz": 8.1, "highest_NQR_line_MHz": 1.59}, "Ti2": {"Vzz_1e21_V_per_m2": -1.68, "asymmetry": 0.48, "Vzz_axis": "at 33° to its shortest bond (to S)", "isotope": "49Ti", "quadrupole_coupling_size_MHz": 10.1, "highest_NQR_line_MHz": 2.1}, "S1": {"Vzz_1e21_V_per_m2": 5.37, "asymmetry": 0.04, "isotope": "33S", "quadrupole_coupling_size_MHz": 9.01, "highest_NQR_line_MHz": 4.51}, "S2": {"Vzz_1e21_V_per_m2": -1.22, "asymmetry": 0.04, "isotope": "33S", "quadrupole_coupling_size_MHz": 2.05, "highest_NQR_line_MHz": 1.03}, "S3": {"Vzz_1e21_V_per_m2": 4.75, "asymmetry": 0.12, "isotope": "33S", "quadrupole_coupling_size_MHz": 7.96, "highest_NQR_line_MHz": 3.99}}}, "ground_state": {"method": "r²SCAN", "program": "dft", "energy_above_hull_meV_per_atom": 0, "magnetic_order": "none"}, "notes_on_the_results": {"notes": ["In 10²¹ V/m², Vzz comes out as +2.23 (asymmetry 0.64) at Pd. That isn't given as a value, since it's what is left of large parts that cancel, on which our codes have disagreed.", "At S1, S2 and S3, a coarser mesh of k-points may change the gradient by up to a quarter, or by 0.04 × 10²¹ V/m² where it is small.", "Where the asymmetry is near 1, Vzz's sign and axis say little."]}, "run_times": {"this_property": ["r²SCAN single point with electric field gradients, 2 runs (13 atoms): 11 s (360 k-points) and 20 s (768 k-points) on 16 vCPUs (AMD EPYC)."]}}